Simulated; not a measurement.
{"formula": "ScTeS", "space_group": "Cmcm", "property": "optical response and colour of a metal", "method": {"name": "r²SCAN+rVV10", "program": "dft", "known_error": "In our tests on 21 metals, its reflectance near 633 nm missed the measured one by 4 percentage points in the median, but by 19 to 28 in copper, TiN and AuAl₂, and in an earlier test by 38 in VN."}, "notes": ["The spectrum is that of independent particles, without local fields or spin–orbit coupling. The free electrons' damping isn't calculated, but taken as 0.1 eV. The transitions between bands are smeared by 0.1 eV, and their lifetimes, which would smooth peaks and dips, are left out.", "A reflectance is a flat surface's at normal incidence, and the colour is that of its mirror reflection in daylight. They and ε are means over polarisations. The film is free-standing and has that mean ε, and the sunlight is AM1.5G. The sphere is far smaller than the wavelength, and a value for a range is a mean over photon energy. The dip is the lowest clear local minimum from 390 to 750 nm, and its place is only rough.", "The lowest plasmon is taken as the first energy at which ε₁ rises through zero with an ε₂ under 2, or under 5 if that zero is sharp. The strongest peak of energy loss can lie far higher."], "caution": "Some of these results are doubtful; see the notes after them.", "structure": {"cell": {"a": 3.973, "b": 14.435, "c": 5.215}, "sites": [["Sc", "4c", 0, 0.1925, 0.25], ["Te", "4c", 0, 0.5398, 0.25], ["S", "4c", 0, 0.8059, 0.25]], "relaxed_in": "r²SCAN+rVV10", "starting_structure": "a calculated one from the Alexandria database"}, "values": {"unscreened_plasma_energy_of_free_electrons_eV": 3.75, "least_unscreened_plasma_energy_over_polarisations_eV": 1.42, "polarisation_of_plasmon_and_onset": "along c", "lowest_plasmon_eV": 1.6, "interband_onset_eV": null, "width_of_clear_window_above_plasmon_eV": 0.0, "reflectance_percent": {"450 nm": 29, "550 nm": 34, "633 nm": 31, "650 nm": 31}, "permittivity_at_633_nm": {"ε1": 6.3, "ε2": 7.2}, "dip_in_reflectance": {"wavelength_nm": 750, "reflectance_percent": 28}, "interband_ε2": {"0.5 eV": 4.5, "0.75 eV": 1.7, "1 eV": 1.9, "1.25 eV": 2.8, "1.5 eV": 3.8, "2 eV": 7.1, "3 eV": 6.0, "5 eV": 7.3}, "colour_CIELAB": {"L*": 65, "a*": -5, "b*": 5, "C*": 7}, "sunlight_absorbed_by_an_opaque_piece_percent": 63, "daylight_through_a_10_nm_film_percent": 51, "width_of_hyperbolic_range_eV": 0.88, "absorption_of_a_small_sphere_in_water_um2_per_um3": {"400 to 700 nm": 14, "700 to 1350 nm": 7.6}, "mean_interband_ε2_from_800_to_2500_nm": 2.6}, "ground_state": {"method": "r²SCAN+rVV10", "program": "dft", "energy_above_hull_meV_per_atom": 92, "magnetic_order": "none"}, "notes_on_the_results": {"notes": ["The free electrons' plasma energy is 3.75 eV (1.5 along a, 1.4 along b and 6.1 along c). The plasmon is given for light polarised along c, where the crystal conducts best. With the transitions between bands, the lowest plasmon lies at 1.60 eV, where that polarisation's ε₁ rises through zero and ε₂, with the free electrons' part, is 3.7. With such a loss a zero counts only if its width is under a fifth of its energy, and this one's width is 0.25 eV, which depends on the assumed damping. By axis, the lowest plasmons are: none under 8 eV (a zero at 0.58 eV is too damped) along a, none under 8 eV (a zero at 0.51 eV is too damped) along b and 1.60 eV along c.", "Up to 8 eV, the mean ε₂ of the transitions between bands has local peaks of 7.6 at 2.1 eV and 8.5 at 3.8 eV. For light polarised along c, the ε₂ of the transitions between bands is already over 1 at 0.3 eV, the lowest energy that is looked at, so no onset is given. But it falls under 1 higher up. Counting only energies below 5 eV, it stays there longest from 0.78 eV, and that stretch ends at 1.21 eV. It is over 1 at the plasmon, so no clear window, in which it would stay under 1, opens there.", "At 633 nm, by axis, ε is 7.7 + 7.7i along a, 7.5 + 3.3i along b and 3.9 + 10i along c. Depending on the polarisation, it reflects 32% along a, 24% along b and 38% along c, a contrast of 14 points.", "Between 0.5 and 5 eV, a small sphere of it in water absorbs with its most prominent peak at 1.49 eV, where its cross-section for each volume is 20 μm² per μm³ and ε is −3.5 + 3.1i for the polarisation that absorbs most. By 5 eV that cross-section has risen further, to 43. The sphere's plasmon needs ε₁ near −3.5 and a small ε₂.", "From 0.62 eV to 1.50 eV the crystal is hyperbolic: ε₁ is negative for one polarisation and positive for another, and in both larger in size than ε₂. The loss matters least at 0.92 eV, where ε is 8.0 + 3.2i along a, 8.0 + 1.4i along b and −34 + 5.3i along c. Its lower end is set by the positive ε₁, and just beyond it ε is 2.8 + 2.9i along b. Its upper end is set by the negative ε₁, and just beyond it ε is −2.9 + 3.1i along c.", "Its free electrons move almost only along one direction. Such a metal often opens a gap by a Peierls distortion, which needs a larger cell or less symmetry than the relaxation allows."]}, "run_times": {"this_property": ["r²SCAN+rVV10 single point with independent-particle optics (6 atoms, 450 k-points, 52 empty bands): 12 min on 4 vCPUs (AMD EPYC)."]}}